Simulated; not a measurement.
{"formula": "K3Na2I3Br2", "space_group": "I4/mmm", "property": "refractive index and optical absorption", "method": {"name": "r²SCAN with spin–orbit coupling, by independent particles, with the shift that would give HSE06's gap without the coupling, and without excitons, local fields or phonons", "program": "dft", "known_error": "In our tests it missed 15 measured gaps of compounds of Tl, Pb or Bi by 0.4 eV on average, mostly too low, and eight refractive indices were 4% too high."}, "notes": ["Each transition is smeared by 0.1 eV, which limits how well an onset is placed.", "The onsets rest on HSE06's gap, which is too narrow in such halides, and leave out excitons, which lower a real edge and so take back part of that error. In our tests on five, that gap lay from 1.5 eV under the measured edge of absorption to 0.3 above it.", "The remaining notes are on the crystal's structure and ground state.", "The gap of a halide in r²SCAN+rVV10 is typically 25 to 35% too narrow, by our tests.", "With spin–orbit coupling a gap in r²SCAN+rVV10 is usually too narrow, so it needn't be nearer the real one than the gap without."], "structure": {"cell": {"a": 5.074, "c": 30.818}, "sites": [["K", "2a", 0, 0, 0], ["K", "4e", 0, 0, 0.3898], ["Na", "4d", 0, 0.5, 0.25], ["I", "2b", 0, 0, 0.5], ["I", "4e", 0, 0, 0.1172], ["Br", "4e", 0, 0, 0.2865]], "relaxed_in": "r²SCAN+rVV10", "starting_structure": "a calculated one from the Alexandria database"}, "values": {"refractive_index_at_long_wavelengths": 1.67, "electronic_permittivity": 2.78, "refractive_index_at_589_nm": 1.7, "birefringence_at_long_wavelengths": 0.001, "birefringence_at_589_nm": 0.001, "abbe_number": 26, "onset_of_direct_absorption_at_1_per_μm_eV": 4.25, "onset_above_band_gap_eV": 0.08, "onset_of_direct_absorption_at_10_per_μm_eV": 5.69, "direct_absorption_at_589_nm_per_μm": 0, "efficiency_of_an_ideal_solar_cell_0.5_μm_thick_by_direct_absorption_percent": 0.0}, "ground_state": {"method": "r²SCAN+rVV10", "program": "dft", "energy_above_hull_meV_per_atom": 81, "magnetic_order": "none"}, "notes_on_the_results": {"notes": ["Every transition is moved up by 0.39 eV, which without the coupling would make the least direct gap 4.46 eV, as in HSE06. The coupling narrows r²SCAN's least direct gap by 0.30 eV, to 3.77 eV, which the shift makes 4.16 eV. It narrows r²SCAN's band gap by 0.30 eV, and the same change turns the 4.46 eV in HSE06 into 4.16 eV.", "The polarisations' onsets lie close together: their spread, from where one reaches 1 per μm to where all do, is 0.01 eV.", "Up to 11 eV, the mean ε₂, smoothed by 0.1 eV, has peaks of 3.7 at 6.6 eV and 4.0 at 8.5 eV.", "Without the coupling, by the same functional and shift, absorption would reach 1 per μm at 4.51 eV, which is 0.05 eV above its band gap of 4.46 eV; the index at 589 nm would be 1.70; the Abbe number would be 27.0; a film's efficiency would be 0.0%."]}, "run_times": {"this_property": ["r²SCAN single point, 2 runs (10 atoms): 7 s (25 k-points) and 12 s (128 k-points) on 4 vCPUs (Intel Xeon).", "r²SCAN single point with band energies, 2 runs (10 atoms, 25 k-points): 6 s (bands at 4 k-points) and 12 s (bands at 29 k-points) on 4 vCPUs (Intel Xeon).", "HSE06 single point with band energies (10 atoms, 25 k-points, bands at 4 k-points): 26 s on 16 vCPUs (Intel Xeon).", "r²SCAN+SOC single point with band energies (10 atoms, 25 k-points, with a search for the band edges over many further k-points): 9 s on 16 vCPUs (Intel Xeon).", "r²SCAN+SOC single point with independent-particle optics (10 atoms, 49 k-points, 3,136-point k-mesh for the optics, 244 bands): 8.3 min on 16 vCPUs (Intel Xeon).", "r²SCAN single point with independent-particle optics (10 atoms, 49 k-points, 3,136-point k-mesh for the optics, 122 bands): 54 s on 16 vCPUs (Intel Xeon).", "r²SCAN single point with independent-particle optics (10 atoms, 49 k-points, 122 bands, k·p interpolation between the k-points): 70 s on 4 vCPUs (Intel Xeon).", "Together these used 2.7 vCPU-hours."]}}